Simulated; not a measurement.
{"formula": "Be2C", "space_group": "Fm-3m", "property": "relaxed structure and ground state", "method": {"name": "r²SCAN+D4", "program": "dft", "in_general": "The crystal is relaxed with density functional theory in a plane-wave PAW code, using r²SCAN+D4, with spin. That is r²SCAN, a meta-GGA functional, with the D4 correction for dispersion forces. DFT starts from a learned potential's guess (PET-MAD or PET-OMat) where that lies near the starting structure, and from the starting structure too where the guess goes far. A few collinear magnetic orders are tried wherever a moment survives, and the relaxation keeps the starting symmetry unless such an order lowers it. All this is at 0 K, for perfectly ordered crystals, without zero-point energy, spin–orbit coupling or a Hubbard U. D4 adds an attraction between pairs of atoms, whose strength goes by their elements, their numbers of neighbours and their estimated charges, and a term for triples. For many elements the pairs' strength can change abruptly with the number of neighbours, which put steps of up to 40 meV per atom in the energies of their measured crystals as we scaled the cells. Such steps turned up with Be, Na, Mg, K, Ca, Cr, Mn, Fe, Co, Ni, Rb, Sr, Tc, Ru, Pd, In, Sn, Cs, Ba, Eu, Re, Os, Tl and Pb, though seldom with some of them. Smaller ones, of up to about 7 meV per atom, also turned up with some of the other elements, most often Mo and W."}, "notes": ["The dispersion term of r²SCAN+D4 can change abruptly with an atom's number of neighbours. As we scaled measured crystals' cells, this put steps of up to 23 meV per atom in the energies of some with Be. We didn't check this crystal or its elements' references for such a step. One could make its cell and energy wrong."], "structure": {"cell": {"a": 4.311}, "sites": [["Be", "8c", 0.25, 0.25, 0.25], ["C", "4a", 0, 0, 0]], "relaxed_in": "r²SCAN+D4", "starting_structure": "a measured one from the Crystallography Open Database", "before_relaxation": {"space_group": "Fm-3m", "cell": {"a": 4.33}, "sites": [["Be", "8c", 0.25, 0.25, 0.25], ["C", "4a", 0, 0, 0]]}}, "values": {"volume_Å3_per_atom": 6.68, "density_g_per_cm3": 2.49, "formation_energy_eV_per_atom": -0.299, "band_gap_eV": 1.53, "least_direct_gap_eV": 4.66, "magnetic_order": "none"}, "measured": ["Measured at an unlisted temperature: a = 4.330 Å (Wyckoff, Crystal Structures, volume 1, 1963; COD 9009053). The relaxed volume is 1.3% smaller."], "notes_on_the_results": {"notes": ["Relaxed Be₂C: space group Fm-3m, 3 atoms in the primitive cell, 6.68 Å³ per atom, 2.49 g/cm³", "Neighbours: Be has 4 C at 1.87 Å [BeC₄ tetrahedron]. C has 8 Be at 1.87 Å [CBe₈ cube]. The shortest Be–Be distance is 2.16 Å.", "Formation energy: −0.299 eV per atom, from hcp Be (space group P6_3/mmc) and graphite (space group P6_3/mmc).", "Magnetism: no moments survive from a start with parallel spins.", "Band gap (r²SCAN+D4): 1.53 eV, indirect, from Γ to X. The least direct gap is 4.66 eV, at Γ."]}, "run_times": {"this_calculation": ["r²SCAN+D4 single point, 2 runs (3 atoms): 1 s (12×12×12 k-mesh) and 3 s (432 k-points, spin-polarised) on 4 vCPUs.", "r²SCAN+D4 relaxation (3 atoms, 432 k-points, 4 steps): 2 s on 4 vCPUs (AMD EPYC).", "r²SCAN+D4 single point with band energies, 4 runs (3 atoms, 432 k-points): from 1 s (bands at 108 k-points) to 1 s (bands at 11 k-points) on 4 vCPUs, summing to 4 s.", "Together these used 40 vCPU-seconds."]}}